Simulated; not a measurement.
{"formula": "Mg2Ni6N", "space_group": "Fm-3m", "property": "optical response and colour of a metal", "method": {"name": "r²SCAN", "program": "dft", "known_error": "In our tests on 21 metals, its reflectance near 633 nm missed the measured one by 4 percentage points in the median, but by 19 to 28 in copper, TiN and AuAl₂, and in an earlier test by 38 in VN."}, "notes": ["The spectrum is that of independent particles, without local fields or spin–orbit coupling. The free electrons' damping isn't calculated, but taken as 0.1 eV. The transitions between bands are smeared by 0.1 eV, and their lifetimes, which would smooth peaks and dips, are left out.", "A reflectance is a flat surface's at normal incidence, and the colour is that of its mirror reflection in daylight. They and ε are means over polarisations. The film is free-standing and has that mean ε, and the sunlight is AM1.5G. The sphere is far smaller than the wavelength, and a value for a range is a mean over photon energy. The dip is the lowest clear local minimum from 390 to 750 nm, and its place is only rough.", "These are the figures of the magnetic order that is given, and can change much with that order. The plasma energy and colour can be far off if the moments are false.", "The lowest plasmon is taken as the first energy at which ε₁ rises through zero with an ε₂ under 2, or under 5 if that zero is sharp. The strongest peak of energy loss can lie far higher. Over 8 eV ε₁ often grazes zero, so the plasmon can be many eV wide, and another zero could have counted. Its energy hasn't been tested against measurement."], "caution": "The crystal's structure or ground state is in some doubt; see the notes after the results.", "values": {"unscreened_plasma_energy_of_free_electrons_eV": 2.5, "lowest_plasmon_eV": 13.46, "interband_onset_eV": null, "reflectance_percent": {"450 nm": 46, "550 nm": 41, "633 nm": 49, "650 nm": 51}, "permittivity_at_633_nm": {"ε1": -2.2, "ε2": 12}, "dip_in_reflectance": {"wavelength_nm": 490, "reflectance_percent": 41}, "interband_ε2": {"0.5 eV": 87, "0.75 eV": 89, "1 eV": 44, "1.25 eV": 20, "1.5 eV": 16, "2 eV": 11, "3 eV": 12, "5 eV": 6.8}, "plasmonic_quality_−ε1/ε2_at_633_nm": 0.18, "colour_CIELAB": {"L*": 71, "a*": 7, "b*": -3, "C*": 7}, "sunlight_absorbed_by_an_opaque_piece_percent": 43, "daylight_through_a_10_nm_film_percent": 37, "absorption_of_a_small_sphere_in_water_um2_per_um3": {"400 to 700 nm": 19, "700 to 1350 nm": 6.8}, "mean_interband_ε2_from_800_to_2500_nm": 50}, "structure": {"cell": {"a": 7.35}, "sites": [["Mg", "8c", 0.25, 0.25, 0.25], ["Ni", "24e", 0.2552, 0, 0], ["N", "4a", 0, 0, 0]], "relaxed_in": "r²SCAN", "starting_structure": "a calculated one from the Alexandria database"}, "ground_state": {"method": "r²SCAN", "program": "dft", "energy_above_hull_meV_per_atom": 113, "magnetic_order": "ferromagnetic", "kind_of_order_is_decided_in_this_method": false}, "notes_on_the_results": {"notes": ["The mean ε₁ first rises through zero at 0.26 eV, but with an ε₂ of 116 that is too damped to count as a plasmon. The lowest zero that is sharp, or has little loss, is the plasmon at 13.46 eV.", "Up to 8 eV, the mean ε₂ of the transitions between bands has local peaks of 97 at 0.6 eV and 15 at 2.8 eV. It is already over 1 at 0.3 eV, the lowest energy that is looked at, so no onset is given. A clear window, in which it stays under 1 just above the plasmon, is looked for only where the plasmon lies under 5 eV.", "The absorption of a small sphere of it in water has no strong, clear peak between 0.5 and 5 eV, but rises to 74 μm² per μm³ by 5 eV. The sphere's plasmon needs ε₁ near −3.5 and a small ε₂.", "The remaining notes are on the crystal's structure and ground state.", "The magnetic order is undecided, since the lowest states are too close to rank with confidence. DFT often gives a metal weak moments that the real one lacks, so this one's may not be real."]}, "run_times": {"this_property": ["r²SCAN single point with independent-particle optics (9 atoms, 1,024 k-points, 134 bands, k·p interpolation between the k-points, spin-polarised): 94 s on 4 vCPUs (AMD EPYC)."]}}